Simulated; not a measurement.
{"formula": "Ti2ON", "space_group": "P4/mmm", "property": "magnetic moments under pressure", "method": {"name": "r²SCAN, from cells of slightly less and more volume with the shape and atoms relaxed, at 0 K", "program": "dft", "known_error": "In our tests of r²SCAN on three strongly magnetic metals, the net moment's fall with pressure was within 12% of the measured one in two of them, but three times too small in YFe₂, and in 29 crystals whose d ln m/d ln V was 1 or more, another meta-GGA found no magnetic order in half, and typically differed by a factor of two in the rest."}, "caution": "The crystal's structure or ground state is in some doubt; see the notes after the results.", "structure": {"cell": {"a": 3, "c": 4.247}, "sites": [["Ti", "1a", 0, 0, 0], ["Ti", "1d", 0.5, 0.5, 0.5], ["O", "1b", 0, 0, 0.5], ["N", "1c", 0.5, 0.5, 0]], "relaxed_in": "r²SCAN", "starting_structure": "an ordered model of a disordered alloy, made by putting other elements into a structure from the Materials Project or the Crystallography Open Database and relaxing it with the learned potential PET-OMat"}, "values": {"log_moment_slope_with_log_volume": null, "hydrostatic_bulk_modulus_GPa": 221}, "ground_state": {"method": "r²SCAN", "program": "dft", "energy_above_hull_meV_per_atom": 130, "magnetic_order": "antiferromagnetic", "kind_of_order_is_decided_in_this_method": false}, "notes_on_the_results": {"notes": ["With 0.5% less and more volume (steps of 0.005 in ln V), and the shape and atoms relaxed, in the same magnetic order, the pressure changes by +1.078 and −1.132 GPa, which is a bulk modulus of 221 GPa. Each 1% of volume changes a by 0.32% and c by 0.36%.", "The usual steps of 2%, with a looser tolerance on the forces, were set aside, since a cell's spin density had fallen by over half, or doubled. That may be the crystal's own response, in which case these results hold only for small changes of volume, or it may be numerical, as where a run ends in a higher electronic state.", "Its elastic constants, which are themselves uncertain, give a hydrostatic bulk modulus that differs by over 5%, so the modulus and any slopes are rough.", "The three cells that give the values were all relaxed in the DFT code. The run times, inputs and messages also cover those of the larger steps.", "The remaining notes are on the crystal's structure and ground state.", "The magnetic order is undecided, since the lowest states are too close to rank with confidence. Only some starts reach its moments, and DFT often gives such a metal moments that the real one lacks, so this one's may not be real."]}, "run_times": {"this_property": ["r²SCAN relaxation in a fixed cell, 10 runs (8 atoms, 1,152 k-points, spin-polarised, 1 step): 9 to 19 s each on 16 vCPUs (AMD EPYC), summing to 2.5 min.", "r²SCAN relaxation in a fixed cell, 5 runs (8 atoms, 1,152 k-points, spin-polarised, 1 step): 29 to 67 s each on 4 vCPUs (Intel Xeon), summing to 4.1 min.", "Together these used 56 vCPU-minutes."]}}